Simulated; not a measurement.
{"fragment": "MoOCl4", "formula": "MoOCl4", "face": "Mo(111)", "about": "Part of a network of reactions for the thermal atomic layer deposition of Mo on itself. The slab was cut from the crystal at rev-vdW-DF2's lattice (a = 3.149 Å), and is 9.7 Å thick, with its lowest 50% of atoms held. In rev-vdW-DF2 its surface energy is 8% above that of the lowest face that was tried, (110). In rev-vdW-DF2's tests of this slab with Cl, CO and an adatom, a finer k-mesh than the energies' moved an energy of adsorption by up to 0.03 eV (1.5%), a wider cell (where the site was the same) by 0.010 eV (0.6%), and more held layers by 0.06 eV (3.7%), where the percentages are of those energies' mean size.", "method": "Plane-wave PAW DFT. rev-vdW-DF2 made the structures and vibrations, from starts that learned potentials proposed, and r²SCAN+rVV10, optB88-vdW and RPBE are single points on those structures. optB88-vdW is close kin to rev-vdW-DF2, so their agreement shows little, and RPBE has no dispersion, so it binds large fragments too weakly. A star marks what is adsorbed. Each fragment is alone in its cell on a clean face, where a film that grows is crowded and rough. Energies are electronic, with no zero-point energy unless they say so. The slab is Mo84, with its lowest 42 atoms held, in a cell of 1.20 nm² by 27.5 Å, with a dipole correction. Its k-mesh is 2×2 shifted for structures and 3×3 shifted for energies, which are extrapolated from a Gaussian smearing of 0.2 eV. Each energy had a search for lower electronic states. rev-vdW-DF2's also tested for a magnet, and the other methods have spin only where it found one. Free molecules and solids were relaxed in rev-vdW-DF2 too, in cells and meshes of their own, and each method has one cutoff for them and the slab. Atoms count as bonded within 1.22 times the sum of their covalent radii plus 0.1 Å, and hollows of different stacking aren't told apart. Wavenumbers are with the slab held still, so by the reduced mass the stretch of a bond to one of its atoms is too low, by up to about half where that atom is much the lighter.", "search": "The learned potential PET-MAD relaxed 112 starts, which were made by bringing the free molecule down onto the face, and as that could put its centre on the slab, 72 more that were docked. It then tried 96 changes to the lowest. Another learned potential relaxed 144 more starts. DFT relaxed 4 of the proposed structures.", "known_errors": ["Against 9 binding energies of H, O and small molecules on Ru, Rh and Ir, derived from measurements, the mean absolute error was 0.33 eV (29% of the mean size) in rev-vdW-DF2, 0.49 (43%) in r²SCAN+rVV10, 0.33 (29%) in optB88-vdW and 0.29 (25%) in RPBE. In rev-vdW-DF2, all of them were too strong. RPBE's error is mostly that of NH₃ and two alkanes, which it binds too weakly or not at all. In rev-vdW-DF2, 7 differences between them of over 0.2 eV (0.61 on average) were 25% off, and 100% had the right sign. So rev-vdW-DF2 missed our pass mark (0.2 eV and 25%, with differences under 50% off and 85% right in sign). Trends between faces are barely tested. No measured case had a halogen, a precursor or a large ligand, or was on Mo or a compound.", "In all 26 whole reactions that were checked against tabulated enthalpies (of metal halides, carbonyls and RuO₄), all four methods put the way from the gaseous precursor to the film too far uphill, by a mean 1.6 to 1.9 eV a molecule (47% to 57% of the mean size). Their spread doesn't show this error, and how it's shared among the steps is unknown.", "A random 75 early fragments were searched again, about three times as hard and from another seed. In rev-vdW-DF2 that found a state over 0.1 eV lower (3% of a mean formation energy) in 6 of them, by at most 0.8 eV. The larger ones among them had had about 50 to 65 starts on PET-MAD, where later ones have 112."], "first_starts_that_became_something_else_on_PET-MAD": {"MoOCl2* + 2 Cl*": 63, "MoOCl* + 3 Cl*": 22, "MoOCl3* + Cl*": 17, "MoO* + 4 Cl*": 2, "others": 1}, "run_times": ["a search for a fragment's poses with the learned potential PET-MAD (90 atoms): 1,105 s on 16 vCPUs (AMD EPYC).", "relaxations with a learned potential, and not DFT (90 atoms): 32 s on one shared H100.", "rev-vdW-DF2 relaxation of a slab, 5 runs (84 to 90 atoms): 71 to 1,501 s each on 16 vCPUs (AMD EPYC, Intel Xeon).", "rev-vdW-DF2 single point on a slab, with a search for lower electronic states, 2 runs (84 atoms): 73 to 595 s each on 16 vCPUs (AMD EPYC, Intel Xeon).", "r²SCAN+rVV10 single point on a slab, with a search for lower electronic states (84 atoms): 220 s on 16 vCPUs (AMD EPYC).", "optB88-vdW single point on a slab, with a search for lower electronic states (84 atoms): 70 s on 16 vCPUs (AMD EPYC).", "RPBE single point on a slab, with a search for lower electronic states (84 atoms): 80 s on 16 vCPUs (AMD EPYC)."]}